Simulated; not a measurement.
{"formula": "CsSrNbO4", "space_group": "P2_1/m", "property": "orbital make-up of the electronic states", "method": {"name": "r²SCAN, with Löwdin's projections of the states", "program": "our DFT code", "known_error": "In our tests on 61 crystals, our DFT code and VASP agreed within 0.05 eV on a centre and 1 point on a share nine times in ten, but another choice of orbitals often changes a share by 10 to 60% of itself, and typically moves a centre by 0.1 eV, or by 0.3 for an early metal's d and 0.7 for a metal's p."}, "notes": ["Our DFT code projects the states on free atoms' orbitals, made orthogonal by Löwdin's method, and our own script averages over energy, so counts and shares are approximate.", "A shell's centre is the mean energy of the middle 80% of its filled states, over all its element's atoms, and its marks are the means around their 10% and 90% points. Its count includes its share of the bonds, so a formally empty shell has one too.", "What a shell has below the lowest energy that is counted, as in the 2s bands of N, O and F, is left out, so its count can be short.", "Energies are from the valence-band top, and states are counted down to −12 eV, or −17 for Cs 5p. A shell may have gaps between its marks, so its centre is a mean and needn't be a level. Weight in a distant band can pull a mark far out, and the centre too.", "The shares of the highest filled and the lowest empty state are means over any states that are degenerate with them. Those within 0.3 eV can differ, since a flatter band nearby can outweigh that state.", "The empty d shell of Sr is projected on for the shares, and not for the counts.", "The empty d shell of Cs isn't projected on, so the other atoms' shares take in part of that weight.", "The d shell of Sr is wide enough to take in part of the neighbours' states, so its weight in the filled states can be too high.", "These states are calculated without spin–orbit coupling, which would split Cs 5p.", "The remaining notes are on the crystal's structure and ground state.", "In a wide-gap oxide of Ti, V, Nb, Ta, Mo or W, the gap in r²SCAN is typically 0 to 15% below the measured edge of absorption, by our tests."], "caution": "Some of these results are doubtful; see the notes after them.", "structure": {"cell": {"a": 6.423, "b": 6.365, "c": 7.981, "beta": 106.44}, "sites": [["Cs", "2e", 0.2093, 0.25, 0.4329], ["Sr", "2e", 0.3021, 0.25, 0.9493], ["Nb", "2e", 0.7684, 0.25, 0.8467], ["O", "2e", 0.9413, 0.25, 0.6964], ["O", "2e", 0.9654, 0.25, 0.0628], ["O", "4f", 0.4229, 0.525, 0.1727]], "relaxed_in": "r²SCAN", "starting_structure": "a calculated one from the Alexandria database"}, "values": {"filled_shells": {"Cs 5p": {"electrons_per_atom": 5.9, "centre_eV": -6.35, "lower_mark_eV": -6.5, "upper_mark_eV": -6.0}, "Nb 4d": {"electrons_per_atom": 2.7, "centre_eV": -2.3, "lower_mark_eV": -2.7, "upper_mark_eV": -1.9}, "O 2p": {"electrons_per_atom": 5.0, "centre_eV": -1.15, "lower_mark_eV": -2.5, "upper_mark_eV": -0.2}}, "shares_within_0.3_eV_of_the_valence_band_top_percent": {"O 2p": 96, "Sr 4d": 1, "the rest": 3}, "shares_within_0.3_eV_of_the_conduction_band_bottom_percent": {"Nb 4d": 7, "O 2p": 4, "Sr 4d": 3, "the rest": 87}, "shares_of_the_highest_filled_state_percent": {"O 2p": 97, "the rest": 3}, "shares_of_the_lowest_empty_state_percent": {"Nb 4d": 5, "O 2p": 3, "Sr 4d": 2, "the rest": 91}}, "ground_state": {"method": "r²SCAN", "program": "our DFT code", "energy_above_hull_meV_per_atom": 76, "magnetic_order": "none"}, "notes_on_the_results": {"notes": ["The highest energy at which Cs 5p holds most of the states is −6.14 eV, and the next band begins 3.25 eV above that.", "The rest of the states lies in shells that aren't named, such as most elements' outer s, or in no orbital, as between the atoms. At the conduction-band bottom it is so large that the named shells are a poor description. Most metals' empty p shells aren't projected on, so their neighbours' counts and shares take in part of that weight."]}, "run_times": {"this_property": ["Our DFT code, r²SCAN single point with density of states, 2 runs (14 atoms, 4×4×4 k-mesh, 648-point k-mesh for the density of states): 37 to 40 s each on 16 vCPUs (Intel Xeon).", "Of these, the runs added for the analysis of the shells (methods run: r²SCAN) used 11 vCPU-minutes.", "Of these, the runs added for the analysis of the band edges (methods run: r²SCAN) used 9.9 vCPU-minutes.", "A calculation may also rest on runs that weren't added for it."]}}